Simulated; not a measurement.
{"formula": "La2Au4Zn3Ga", "space_group": "P-4m2", "property": "optical response and colour of a metal", "method": {"name": "r²SCAN", "program": "dft", "known_error": "In our tests on 21 metals, its reflectance near 633 nm missed the measured one by 4 percentage points in the median, but by 19 to 28 in copper, TiN and AuAl₂, and in an earlier test by 38 in VN."}, "notes": ["The spectrum is that of independent particles, without local fields or spin–orbit coupling. The free electrons' damping isn't calculated, but taken as 0.1 eV. The transitions between bands are smeared by 0.1 eV, and their lifetimes, which would smooth peaks and dips, are left out.", "A reflectance is a flat surface's at normal incidence, and the colour is that of its mirror reflection in daylight. They and ε are means over polarisations. The film is free-standing and has that mean ε, and the sunlight is AM1.5G. The sphere is far smaller than the wavelength, and a value for a range is a mean over photon energy. The dip is the lowest clear local minimum from 390 to 750 nm, and its place is only rough.", "r²SCAN puts the filled d bands of Au too high, so any transitions from them begin too low, in a true metal by some tenths of an eV. r²SCAN misplaces the f levels of La, so the transitions from or to them are unreliable.", "The lowest plasmon is taken as the first energy at which ε₁ rises through zero with an ε₂ under 2, or under 5 if that zero is sharp. The strongest peak of energy loss can lie far higher. Over 8 eV ε₁ often grazes zero, so the plasmon can be many eV wide, and another zero could have counted. Its energy hasn't been tested against measurement."], "structure": {"cell": {"a": 4.532, "c": 10.084}, "sites": [["La", "2g", 0, 0.5, 0.2508], ["Au", "1a", 0, 0, 0], ["Au", "1b", 0.5, 0.5, 0], ["Au", "2g", 0, 0.5, 0.6267], ["Zn", "1c", 0.5, 0.5, 0.5], ["Zn", "2g", 0, 0.5, 0.8756], ["Ga", "1d", 0, 0, 0.5]], "relaxed_in": "r²SCAN", "starting_structure": "a calculated one from the Alexandria database"}, "values": {"unscreened_plasma_energy_of_free_electrons_eV": 4.18, "least_unscreened_plasma_energy_over_polarisations_eV": 3.23, "polarisation_of_plasmon_and_onset": "across c", "lowest_plasmon_eV": 11.54, "interband_onset_eV": null, "reflectance_percent": {"450 nm": 60, "550 nm": 60, "633 nm": 66, "650 nm": 67}, "permittivity_at_633_nm": {"ε1": -10, "ε2": 15}, "dip_in_reflectance": {"wavelength_nm": 550, "reflectance_percent": 60}, "interband_ε2": {"0.5 eV": 102, "0.75 eV": 65, "1 eV": 49, "1.25 eV": 28, "1.5 eV": 24, "2 eV": 14, "3 eV": 5.6, "5 eV": 7.4}, "plasmonic_quality_−ε1/ε2_at_633_nm": 0.7, "colour_CIELAB": {"L*": 83, "a*": 1, "b*": 2, "C*": 2}, "sunlight_absorbed_by_an_opaque_piece_percent": 32, "daylight_through_a_10_nm_film_percent": 29, "width_of_hyperbolic_range_eV": 0.0, "absorption_of_a_small_sphere_in_water_um2_per_um3": {"400 to 700 nm": 26, "700 to 1350 nm": 4.2}, "mean_interband_ε2_from_800_to_2500_nm": 50}, "ground_state": {"method": "r²SCAN", "program": "dft", "energy_above_hull_meV_per_atom": 11, "magnetic_order": "none"}, "notes_on_the_results": {"notes": ["The free electrons' plasma energy is 4.18 eV (4.6 across c and 3.2 along c). The plasmon is given for light polarised across c, where the crystal conducts best. That polarisation's ε₁ first rises through zero at 3.62 eV, but with an ε₂ of 6.3 that is too damped to count as a plasmon. The lowest zero that is sharp, or has little loss, is the plasmon at 11.54 eV.", "Up to 8 eV, the mean ε₂ of the transitions between bands has a local peak of 8.2 at 4.0 eV. For light polarised across c, the ε₂ of the transitions between bands is already over 1 at 0.3 eV, the lowest energy that is looked at, so no onset is given. A clear window, in which it stays under 1 just above the plasmon, is looked for only where the plasmon lies under 5 eV.", "At 633 nm, depending on the polarisation, it reflects 65% across c and 68% along c, a contrast of 2 points by the unrounded values.", "Between 0.5 and 5 eV, a small sphere of it in water absorbs with its most prominent peak at 2.99 eV, where its cross-section for each volume is 57 μm² per μm³ and ε is −3.1 + 5.2i. By 5 eV that cross-section has risen further, to 68. The sphere's plasmon needs ε₁ near −3.5 and a small ε₂.", "From 4.18 eV to 5.07 eV, ε₁ is negative for one polarisation and positive for another, and that is the widest of several such stretches. But to count as hyperbolic it has to be larger in size than ε₂ in both, and no such range is 0.05 eV wide. Within that stretch it comes nearest at 4.81 eV, where ε is −2.1 + 7.2i across c and 2.6 + 8.4i along c."]}, "run_times": {"this_property": ["r²SCAN single point with independent-particle optics (10 atoms, 294 k-points, 147-point k-mesh for the optics, 162 bands, k·p interpolation between the k-points): 87 s on 4 vCPUs (AMD EPYC)."]}}